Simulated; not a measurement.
{"material": "I4/mmm ZrAl₃(001) on P6₃/mcm Zr₅Ge₃(10-10)", "family": "joints between two conductors", "design": {"substrate": "Zr5Ge3", "film": "ZrAl3", "fit": 1}, "method": "One abrupt interface between two stoichiometric slabs in vacuum, at 0 K, with the film strained to the substrate. Indices are on the axes of each space group's standard setting. Each crystal was relaxed beforehand in r²SCAN+rVV10 in VASP. The learned potential PET-MAD ranked its faces and endings, and with D3 chose the arrangement, and but for magnetic metals and some other magnets set the film's thinning and inner displacements and each slab's far face, which DFT holds as they are. r²SCAN+rVV10 in our DFT code (PAW, 480 eV, dipole correction) relaxed up to 6 Å on each side of the interface, and the same atoms of each slab alone, for up to three pairs of endings. The values are those of the pair with the highest work of separation less the cost of its two cuts, which is the potential's less what the bare slabs gain in DFT.", "check_against_measurements": {"summary": "The works were compared with published values for 30 pairs. The 6 pairs of solid elements, whose values rest on estimated surface energies, were 0.27 J/m² off (root mean square), but the 24 of a metal on a carbide, nitride or boride, mostly measured as liquid drops and then raised by 28% (the median by which the solid metals' calculated surface energies exceed their liquids' measured surface tensions), were 1.3 J/m² too high on average, and their differences hardly beat predicting none (1.15 against 1.26 J/m²). The work functions of 41 faces, nearly all of elements, were 0.31 eV off, and 0.11 eV too low on average. Works between other compounds, and the distance, are unchecked. About a fifth of the library was added after this comparison: most of its magnets, ordered alloys and semimetals, every crystal of over 24 atoms, and those with Pr, Nd or a noble gas.", "properties": {"work of separation": {"bar": "missed, with an error in a change of 1.18 J/m², against a bar of 0.45 and 1.44 for predicting no change", "least_change_taken_as_resolved": "1.45 J/m²"}, "contact potential": {"bar": "missed, with an error in a change of 0.41 eV, against a bar of 0.30 and 0.82 for predicting no change", "least_change_taken_as_resolved": "0.45 eV"}}}, "warnings": ["Nothing tests how far the two crystals would react in time, or whether this interface could be grown. Other faces, endings or oxygen contents can give very different values."], "substrate": {"formula": "Zr5Ge3", "space_group": "P6_3/mcm", "lattice_lengths_A": [8.062, 8.062, 5.594], "face": "(10-10)", "cells_in_the_ending": 1, "outer_planes_before_relaxing": "Zr₂, Zr₂ at 0.6 Å, Ge₂ at 0.9 Å, Ge₂ at 2.5 Å", "on_the_relaxed_bare_face": "each element's outermost atom lies at a depth of 0.0 Å for Zr and 0.3 Å for Ge", "bare_work_function_eV": 3.6}, "film": {"formula": "ZrAl3", "space_group": "I4/mmm", "lattice_lengths_A": [3.994, 3.994, 17.179], "face": "(001)", "cells_in_the_ending": 1, "outer_planes_before_relaxing": "Al₂, ZrAl at 2.2 Å", "on_the_relaxed_bare_face": "each element's outermost atom lies at a depth of 0.0 Å for Al and 2.2 Å for Zr", "note": "The lattice lengths are the unstrained crystal's, and the bare levels the strained film's.", "bare_work_function_eV": 4.16}, "fit": "6 cells of ZrAl₃(001) on 2 of Zr₅Ge₃(10-10), with [1-10] along [0001], in 90.2 Å² and 160 atoms; the film is strained by −1.0% and −4.9% in the plane and +1.8% along its normal", "values": {"work_of_separation_J_per_m2": 3.43, "shortest_distance_across_A": 2.73, "contact_potential_eV": 0.56}, "standard_errors": {}, "definitions": {"work_of_separation_J_per_m2": "The energy to part the interface into two relaxed slabs, with the film still strained.", "shortest_distance_across_A": "The shortest distance between an atom of the substrate and one of the film.", "contact_potential_eV": "The film's work function less the substrate's, on the bare faces that join."}, "search": ["the learned potential PET-MAD, with D3's dispersion, relaxed 48 placings of 6 pairs of endings, and has a work of separation of 3.57 J/m² for this one", "Zr₅Ge₃ ends, before relaxing and in one cell of its face, in Zr₂, Zr₂ at 0.6 Å, Ge₂ at 0.9 Å, Ge₂ at 2.5 Å", "ZrAl₃ ends, before relaxing and in one cell of its face, in Al₂, ZrAl at 2.2 Å"], "other_endings": ["in the same DFT with ZrAl₃ ending in ZrAl, Al₂ at 2.2 Å, which ranks 0.21 J/m² behind: contact potential +0.67 eV and work of separation 3.21 J/m², with a bare work function of 4.27 eV for ZrAl₃ and Al–Ge nearest across (its joined cell's furthest atom, of Al, moved 0.92 Å; less sure, for the start of a reaction or of mixing)", "in the same DFT with Zr₅Ge₃ ending in Ge₂, Zr₂ at 0.4 Å, Zr₂ at 0.9 Å, Zr₂Ge₂ at 2.7 Å, which ranks 0.24 J/m² behind: contact potential −0.21 eV and work of separation 3.15 J/m², with a bare work function of 4.38 eV for Zr₅Ge₃ and Al–Ge nearest across (its joined cell's furthest atom, of Al, moved 0.24 Å)"], "bonding": "shortest distance across 2.73 Å (Al–Zr, the film's atom first); contacts within 1.17 times their covalent radii and 0.7 Å of both atoms' shortest: Al–Zr 35.5 per nm² at 2.73–3.33 Å", "structure": {"cell_A": [[5.594, 0.0, 0.0], [0.0, 16.123, 0.0], [0.0, 0.0, 43.2]], "symbols": "Zr Zr Ge Ge Zr Zr Zr Zr Ge Ge Ge Ge Zr Zr Zr Zr Zr Zr Ge Ge Zr Zr Zr Zr Ge Ge Ge Ge Zr Zr Zr Zr Zr Zr Ge Ge Zr Zr Zr Zr Ge Ge Ge Ge Zr Zr Zr Zr Zr Zr Ge Ge Zr Zr Zr Zr Ge Ge Ge Ge Zr Zr Zr Zr Al Zr Al Al Zr Al Al Al Al Zr Al Al Zr Al Al Al Al Zr Al Al Zr Al Al Al Al Zr Al Al Zr Al Al Al Al Zr Al Al Zr Al Al Al Al Zr Al Al Zr Al Al Al Al Zr Al Al Zr Al Al Al Al Zr Al Al Zr Al Al Al Al Zr Al Al Zr Al Al Al Al Zr Al Al Zr Al Al Al Al Zr Al Al Zr Al Al Al Al Zr Al Al Zr Al Al Al", "substrate_atoms": 64, "positions_from_the_learned_potential_A": [[1.39, 2.22, 6.98], [4.19, 5.84, 6.98], [1.4, 5.01, 6.95], [4.2, 3.06, 6.95], [1.4, 7.06, 8.67], [4.2, 1.0, 8.67], [2.8, 4.03, 9.28], [5.59, 4.03, 9.28], [4.2, 6.5, 9.61], [1.4, 1.56, 9.61], [1.4, 5.6, 11.19], [4.2, 2.46, 11.19], [2.8, 8.06, 11.57], [0.0, 8.06, 11.57], [4.2, 5.05, 12.13], [1.4, 3.01, 12.13], [1.4, 6.08, 13.9], [4.2, 1.98, 13.9], [1.4, 0.9, 13.9], [4.2, 7.16, 13.9], [1.38, 3.0, 15.65], [4.17, 5.04, 15.65], [2.81, 16.12, 16.24], [0.01, 0.01, 16.24], [4.17, 2.49, 16.62], [1.37, 5.55, 16.58], [1.43, 1.6, 18.16], [4.24, 6.48, 18.13], [2.66, 4.06, 18.67], [5.46, 4.04, 18.66], [4.33, 1.05, 19.08], [1.52, 7.04, 18.94], [1.39, 10.28, 6.98], [4.19, 13.9, 6.98], [1.4, 13.07, 6.95], [4.2, 11.12, 6.95], [1.4, 15.12, 8.67], [4.2, 9.06, 8.67], [2.8, 12.09, 9.28], [5.59, 12.09, 9.28], [4.2, 14.56, 9.61], [1.4, 9.62, 9.61], [1.4, 13.66, 11.19], [4.2, 10.52, 11.19], [2.8, 16.12, 11.57], [0.0, 16.12, 11.57], [4.2, 13.12, 12.13], [1.4, 11.07, 12.13], [1.4, 14.14, 13.9], [4.2, 10.05, 13.9], [1.4, 8.97, 13.9], [4.2, 15.22, 13.9], [1.37, 11.09, 15.64], [4.18, 13.13, 15.65], [2.81, 8.06, 16.19], [0.01, 8.07, 16.19], [4.17, 10.57, 16.58], [1.37, 13.64, 16.62], [1.44, 9.65, 18.12], [4.22, 14.53, 18.16], [2.66, 12.09, 18.66], [5.46, 12.07, 18.67], [4.32, 9.1, 18.94], [1.53, 15.07, 19.08], [4.78, 1.35, 36.25], [1.98, 1.35, 36.13], [0.59, 0.0, 34.14], [0.58, 2.69, 34.14], [1.99, 1.35, 32.09], [4.78, 1.34, 31.95], [0.59, 0.0, 29.81], [0.59, 2.69, 29.81], [1.98, 1.34, 27.62], [4.78, 1.35, 27.54], [0.58, 2.69, 25.46], [0.57, 0.01, 25.47], [4.74, 1.37, 23.34], [1.94, 1.34, 23.41], [0.91, 2.52, 20.9], [0.25, 15.99, 21.29], [4.78, 6.72, 36.25], [1.98, 6.72, 36.13], [0.59, 5.38, 34.14], [0.58, 8.07, 34.14], [1.99, 6.72, 32.09], [4.78, 6.72, 31.95], [0.59, 5.38, 29.81], [0.59, 8.06, 29.81], [1.98, 6.72, 27.62], [4.78, 6.72, 27.54], [0.57, 8.05, 25.49], [0.59, 5.36, 25.46], [4.72, 6.73, 23.45], [1.94, 6.7, 23.29], [0.26, 7.95, 21.25], [0.89, 5.28, 21.1], [1.98, 4.03, 36.25], [4.78, 4.03, 36.13], [3.38, 2.69, 34.14], [3.38, 5.38, 34.14], [4.78, 4.03, 32.09], [1.98, 4.03, 31.95], [3.38, 2.69, 29.81], [3.38, 5.38, 29.81], [4.78, 4.03, 27.62], [1.98, 4.03, 27.54], [3.38, 5.37, 25.47], [3.39, 2.68, 25.46], [2.06, 4.01, 23.37], [4.87, 4.06, 23.26], [3.73, 5.66, 20.87], [3.69, 2.92, 21.1], [4.78, 12.1, 36.25], [1.98, 12.09, 36.13], [0.59, 10.75, 34.14], [0.58, 13.44, 34.14], [1.99, 12.09, 32.09], [4.78, 12.09, 31.95], [0.59, 10.75, 29.81], [0.59, 13.44, 29.81], [1.98, 12.09, 27.62], [4.78, 12.09, 27.54], [0.59, 13.45, 25.46], [0.58, 10.76, 25.47], [4.86, 12.12, 23.36], [2.07, 12.06, 23.26], [0.9, 13.21, 21.1], [0.93, 10.47, 20.87], [1.98, 9.41, 36.25], [4.78, 9.41, 36.13], [3.38, 8.07, 34.14], [3.38, 10.75, 34.14], [4.78, 9.41, 32.09], [1.98, 9.41, 31.95], [3.38, 8.06, 29.81], [3.38, 10.75, 29.81], [4.78, 9.41, 27.62], [1.98, 9.41, 27.54], [3.39, 10.77, 25.46], [3.36, 8.07, 25.49], [1.93, 9.4, 23.45], [4.74, 9.43, 23.29], [3.69, 10.85, 21.1], [3.06, 8.18, 21.25], [1.98, 14.78, 36.25], [4.78, 14.78, 36.13], [3.38, 13.44, 34.14], [3.38, 0.0, 34.14], [4.78, 14.78, 32.09], [1.98, 14.78, 31.95], [3.38, 13.44, 29.81], [3.38, 0.0, 29.81], [4.78, 14.78, 27.62], [1.98, 14.78, 27.54], [3.37, 16.12, 25.47], [3.38, 13.43, 25.45], [1.94, 14.76, 23.35], [4.73, 14.79, 23.41], [3.05, 0.14, 21.29], [3.71, 13.62, 20.88]], "relaxed_positions_A": [[1.39, 2.22, 6.98], [4.19, 5.84, 6.98], [1.4, 5.01, 6.95], [4.2, 3.06, 6.95], [1.4, 7.06, 8.67], [4.2, 1.0, 8.67], [2.8, 4.03, 9.28], [5.59, 4.03, 9.28], [4.2, 6.5, 9.61], [1.4, 1.56, 9.61], [1.4, 5.6, 11.19], [4.2, 2.46, 11.19], [2.8, 8.06, 11.57], [0.0, 8.06, 11.57], [4.2, 5.05, 12.13], [1.4, 3.01, 12.13], [1.4, 6.08, 13.9], [4.2, 1.98, 13.9], [1.4, 0.9, 13.9], [4.2, 7.16, 13.9], [1.36, 3.01, 15.65], [4.18, 5.05, 15.67], [2.8, 16.11, 16.25], [0.0, 0.02, 16.25], [4.15, 2.48, 16.62], [1.37, 5.55, 16.58], [1.44, 1.6, 18.14], [4.28, 6.49, 18.16], [2.66, 4.05, 18.73], [5.46, 4.02, 18.64], [4.33, 1.05, 19.08], [1.55, 7.02, 18.94], [1.39, 10.28, 6.98], [4.19, 13.9, 6.98], [1.4, 13.07, 6.95], [4.2, 11.12, 6.95], [1.4, 15.12, 8.67], [4.2, 9.06, 8.67], [2.8, 12.09, 9.28], [5.59, 12.09, 9.28], [4.2, 14.56, 9.61], [1.4, 9.62, 9.61], [1.4, 13.66, 11.19], [4.2, 10.52, 11.19], [2.8, 16.12, 11.57], [0.0, 16.12, 11.57], [4.2, 13.12, 12.13], [1.4, 11.07, 12.13], [1.4, 14.14, 13.9], [4.2, 10.05, 13.9], [1.4, 8.97, 13.9], [4.2, 15.22, 13.9], [1.38, 11.08, 15.67], [4.16, 13.12, 15.65], [2.82, 8.04, 16.21], [0.02, 8.08, 16.21], [4.17, 10.58, 16.58], [1.35, 13.64, 16.62], [1.48, 9.64, 18.16], [4.24, 14.53, 18.14], [2.66, 12.11, 18.64], [5.46, 12.08, 18.73], [4.35, 9.11, 18.94], [1.54, 15.07, 19.08], [4.79, 1.35, 36.28], [2.0, 1.35, 36.16], [0.6, 0.0, 34.17], [0.6, 2.69, 34.17], [2.0, 1.35, 32.12], [4.8, 1.35, 31.98], [0.6, 0.0, 29.84], [0.6, 2.69, 29.84], [2.0, 1.35, 27.65], [4.8, 1.35, 27.57], [0.6, 2.7, 25.48], [0.58, 0.01, 25.5], [4.75, 1.36, 23.4], [1.95, 1.34, 23.4], [0.88, 2.52, 20.94], [0.28, 16.0, 21.32], [4.79, 6.72, 36.28], [2.0, 6.72, 36.16], [0.6, 5.38, 34.17], [0.6, 8.07, 34.17], [2.0, 6.72, 32.12], [4.8, 6.72, 31.98], [0.6, 5.38, 29.84], [0.6, 8.06, 29.84], [2.0, 6.72, 27.65], [4.8, 6.72, 27.57], [0.58, 8.06, 25.51], [0.62, 5.37, 25.48], [4.75, 6.72, 23.46], [1.97, 6.7, 23.3], [0.3, 7.97, 21.25], [0.85, 5.29, 21.1], [1.99, 4.04, 36.28], [4.79, 4.03, 36.16], [3.4, 2.69, 34.17], [3.4, 5.38, 34.17], [4.8, 4.03, 32.12], [2.0, 4.03, 31.98], [3.4, 2.69, 29.84], [3.4, 5.38, 29.84], [4.8, 4.03, 27.65], [2.0, 4.03, 27.57], [3.4, 5.37, 25.49], [3.4, 2.69, 25.49], [2.07, 4.01, 23.39], [4.87, 4.06, 23.27], [3.68, 5.6, 20.97], [3.67, 2.87, 21.14], [4.79, 12.1, 36.28], [2.0, 12.1, 36.16], [0.6, 10.75, 34.17], [0.6, 13.44, 34.17], [2.0, 12.09, 32.12], [4.8, 12.09, 31.98], [0.6, 10.75, 29.84], [0.6, 13.44, 29.84], [2.0, 12.09, 27.65], [4.8, 12.09, 27.57], [0.6, 13.44, 25.49], [0.6, 10.76, 25.49], [4.87, 12.12, 23.39], [2.08, 12.07, 23.27], [0.88, 13.26, 21.14], [0.88, 10.53, 20.97], [1.99, 9.41, 36.28], [4.79, 9.41, 36.16], [3.4, 8.07, 34.17], [3.4, 10.75, 34.17], [4.8, 9.41, 32.12], [2.0, 9.41, 31.98], [3.4, 8.06, 29.84], [3.4, 10.75, 29.84], [4.8, 9.41, 27.65], [2.0, 9.41, 27.57], [3.41, 10.76, 25.48], [3.38, 8.07, 25.51], [1.96, 9.41, 23.46], [4.77, 9.42, 23.3], [3.65, 10.84, 21.1], [3.1, 8.16, 21.25], [1.99, 14.78, 36.28], [4.79, 14.78, 36.16], [3.4, 13.44, 34.17], [3.4, 0.0, 34.17], [4.8, 14.78, 32.12], [2.0, 14.78, 31.98], [3.4, 13.44, 29.84], [3.4, 0.0, 29.84], [4.8, 14.78, 27.65], [2.0, 14.78, 27.57], [3.38, 16.12, 25.5], [3.4, 13.43, 25.48], [1.95, 14.76, 23.4], [4.74, 14.78, 23.4], [3.08, 0.12, 21.32], [3.68, 13.61, 20.94]], "largest_force_eV_per_A": 0.035}, "run_times": ["structure search with the learned potential PET-MAD and D3 (160 atoms): 258 s on 16 vCPUs (AMD EPYC).", "r²SCAN+rVV10 relaxation of a slab in our DFT code, 7 runs (64 to 160 atoms): 104 to 482 s each on 16 vCPUs (AMD EPYC).", "r²SCAN+rVV10 single point of a slab in our DFT code, 7 runs (64 to 160 atoms): 64 to 252 s each on 16 vCPUs (AMD EPYC, Intel Xeon)."]}